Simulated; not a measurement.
{"step": "cyclo[CH(SiH2)CHCHCHCH]* → cyclo[CH(SiH)CHCHCHCH]* + H*", "face": "C49-TiSi₂(021)", "about": "Part of a network of reactions for the thermal atomic layer deposition of TiSi2 on itself. The slab was cut from the crystal at rev-vdW-DF2's lattice (a = 3.537, b = 13.585, c = 3.572 Å), and is 8.6 Å thick, with its lowest 56% of atoms held and Si outermost. In rev-vdW-DF2 it had the lowest surface energy, by only 0.1%, of 34 endings of 9 low-index faces that aren't polar, each in its smallest cell, at chemical potentials midway between those of the film's equilibria with its two neighbouring solids. In rev-vdW-DF2's tests of this slab with Cl, CO and an adatom, a finer k-mesh than the energies' moved an energy of adsorption by up to 0.010 eV (0.7%), a wider cell (where the site was the same) by 0.01 eV (0.8%), and more held layers by 0.04 eV (3.3%), where the percentages are of those energies' mean size. By rev-vdW-DF2's static energies this ending would take up more Si even at the film's Si-poor limit, so a lone fragment here binds to a face that would probably be partly covered. The solid TiSi2 of a cycle's reactions is the usual form, against which this one's static energy is -0.015 eV an atom in rev-vdW-DF2. The film is taken to be this form of the crystal, though it may grow in another, or be amorphous.", "method": "Plane-wave PAW DFT in our DFT code. rev-vdW-DF2 made the structures and vibrations, from starts that learned potentials proposed, and r²SCAN+rVV10, optB88-vdW and RPBE are single points on those structures. optB88-vdW is close kin to rev-vdW-DF2, so their agreement shows little, and RPBE has no dispersion, so it binds large fragments too weakly. A star marks what is adsorbed. Each fragment is alone in its cell on a clean face, where a film that grows is crowded and rough. Energies are electronic, with no zero-point energy unless they say so. The slab is Ti30Si60, with its lowest 50 atoms held, in a cell of 1.36 nm² by 25 Å, with a dipole correction. Its k-mesh is 2×2 shifted for structures and 3×3 for energies, which are extrapolated from a Gaussian smearing of 0.2 eV. Each energy had a search for lower electronic states. rev-vdW-DF2's also tested for a magnet, and the other methods have spin only where it found one. Wavenumbers are with the slab held still, so by the reduced mass the stretch of a bond to one of its atoms is too low, by up to about half where that atom is much the lighter. Reactants and products are each at their lowest found, and apart, from runs that aren't among those timed here. Atoms count as bonded within 1.22 times the sum of their covalent radii plus 0.1 Å, and hollows of different stacking aren't told apart.", "search": "The learned potential PET-MAD began 18 scans and 40 guesses with the bonds half made, and refined the lowest, which it also tried at 24 other places. Another learned potential climbed from 32 copies of the lowest tops. DFT tried 3 of the lowest paths, and a lower one may exist. Moves between sites and conformers are taken to be faster than the step. One calculator jumped between all these structures, which is the likely cause of any warning on its trajectory's energy.", "known_errors": ["Against 15 barriers of small molecules on Ru, Rh, Ir and NiAl, derived from measurements (three are those of functionals that match molecular beams, one of them RPBE), the mean absolute error was 0.41 eV (46% of the mean size) in rev-vdW-DF2, 0.50 (55%) in r²SCAN+rVV10, 0.35 (39%) in optB88-vdW and 0.16 (18%) in RPBE. On average rev-vdW-DF2 put the 7 from the gas 0.56 eV (77%) too low, the 5 splittings on the surface 0.29 eV (31%) too low and the 3 recombinations 0.28 eV (22%) too high. In rev-vdW-DF2, 29 differences between them of over 0.2 eV (0.87 on average) were 58% off, and 86% had the right sign. So rev-vdW-DF2 missed our pass mark (0.2 eV and 25%, with differences under 50% off and 85% right in sign). RPBE met it. Trends between faces are barely tested. No measured case had a halogen, a precursor or a large ligand, or was on Mo or a silicide.", "A random 162 steps were searched again on PET-MAD alone, about three times as hard and from another seed. In rev-vdW-DF2 its top was over 0.1 eV lower (about 14% of a typical barrier) in 24, and that much higher in 11. Only 10 of the lower ones were converged saddles that lead to the products, and those were at most 0.5 eV lower.", "As a test of the program alone, VASP made r²SCAN+rVV10 single points on the same structures for 1099 steps of smaller fragments without spin. Its barriers differed from our DFT code's by a mean 0.004 eV (0.6% of their mean size), and by at most 0.03."], "outcome": "The top is a saddle that was converged on DFT's forces, with a negative curvature along its mode. DFT relaxations from its two sides gave the structures before and after it. Those could stop at 0.05 eV/Å, so either may be a shelf and no true minimum.", "top_above_the_reactants_eV": {"rev-vdW-DF2": 0.39, "r²SCAN+rVV10": 0.45, "optB88-vdW": 0.43, "RPBE": 0.57, "range": "0.18 eV, 39% of their mean size (0.06 eV without RPBE)"}, "reaction_energy_eV": {"rev-vdW-DF2": -0.43, "r²SCAN+rVV10": -0.57, "optB88-vdW": -0.51, "RPBE": -0.62, "range": "0.19 eV, 36% of their mean size (0.14 eV without RPBE)", "signs": "agree"}, "rates": {"about": "By transition-state theory, at kT/h over the highest in free energy of the top and the two sides, with no tunnelling, diffusion or count of equivalent paths. Where two fragments meet, a constant is per site, and is to be multiplied by both coverages. The adsorbate's atoms vibrate harmonically on a rigid slab, with imaginary modes and those under 50 cm⁻¹ raised to that, which understates the entropy of what is loosely bound.", "°C": [200, 300, 400], "forward": {"rev-vdW-DF2_zero_point_change_to_the_top_eV": -0.09, "rev-vdW-DF2_prefactor_over_the_top_at_300_°C_per_s": "7.3e+12", "log10_rate_constant_per_s": {"rev-vdW-DF2": [9.6, 10.2, 10.7], "r²SCAN+rVV10": [9.1, 9.8, 10.3], "optB88-vdW": [9.3, 9.9, 10.4], "RPBE": [7.8, 8.7, 9.4], "range": [1.8, 1.5, 1.3], "range_without_RPBE": [0.5, 0.4, 0.4]}}, "backward": {"rev-vdW-DF2_zero_point_change_to_the_top_eV": -0.09, "rev-vdW-DF2_prefactor_over_the_top_at_300_°C_per_s": "1.2e+12", "log10_rate_constant_per_s": {"rev-vdW-DF2": [4.2, 5.6, 6.6], "r²SCAN+rVV10": [2.2, 3.9, 5.1], "optB88-vdW": [3.1, 4.7, 5.8], "RPBE": [0.4, 2.4, 3.9], "range": [3.8, 3.2, 2.7], "range_without_RPBE": [2.0, 1.7, 1.5]}}}, "in_rev-vdW-DF2": {"apart": {"cyclo[CH(SiH2)CHCHCHCH]*": "Si to 1 Si and 2 Ti; H to 1 Ti; C to 1 Si (×4)", "H*": "H to 1 Si", "cyclo[CH(SiH)CHCHCHCH]*": "Si to 2 Si and 1 Ti; C to 1 Si (×2)"}, "along_the_path": {"before": {"eV_against_the_top_on_the_structures_mesh": -0.25, "parting_Si1–H3_Å": 1.57, "bonded": "Si to 1 Si and 1 Ti; H to 1 Ti; C to 1 Si (×2); C to 1 Ti; C to 1 Si and 1 Ti"}, "top": {"eV_against_the_top_on_the_structures_mesh": 0.0, "parting_Si1–H3_Å": 2.23, "bonded": "Si to 1 Si and 1 Ti; H to 1 Si and 1 Ti; C to 1 Si (×2); C to 1 Ti; C to 1 Si and 1 Ti"}, "after": {"eV_against_the_top_on_the_structures_mesh": -0.03, "parting_Si1–H3_Å": 2.9, "bonded": "Si to 2 Si and 1 Ti; H to 1 Si and 1 Ti; C to 1 Si (×2); C to 1 Ti; C to 1 Si and 1 Ti"}}, "at_the_top": {"bonds_to_the_slab_Å": {"Si1–Si(s)": [2.41], "Si1–Ti(s)": [2.54], "H3–Si(s)": [1.7], "H3–Ti(s)": [1.88], "C6–Si(s)": [2.0], "C8–Si(s)": [1.94], "C10–Ti(s)": [2.22], "C12–Si(s)": [2.06], "C12–Ti(s)": [2.39]}, "own_bonds_Å": {"Si1–H2": 1.5, "Si1–C4": 1.94, "C4–C6": 1.56, "C6–C8": 1.55, "C8–C10": 1.53, "C4–C12": 1.55, "C10–C12": 1.54}, "bader_charge_e": -2.58, "bader_charges_e": {"Si1": 1.19, "C4": -0.59, "C6": -0.53, "C8": -0.57, "C10": -0.38, "C12": -0.6}, "work_function_eV": {"clean": 4.95, "with_it": 4.36}, "d_band_centre_of_the_bonded_atoms_when_clean_eV": 1.01, "largest_move_of_a_slab_atom_Å": 0.86, "wavenumbers_cm-1": "144 184 220 267 279 311 343 375 410 444 520 573 618 677 708 751 790 853 862 940 954 966 983 1000 1028 1050 1061 1131 1136 1174 1212 1222 1224 2077 2778 2897 2904 2912 2951", "structure_Å": "Si1 0.00 0.00 1.17; H2 -0.59 0.57 2.43; H3 -0.60 2.03 0.48; C4 1.57 -0.98 1.76; H5 1.42 -1.25 2.82; C6 2.79 0.01 1.65; H7 2.85 0.68 2.52; C8 4.05 -0.88 1.50; H9 4.48 -1.15 2.48; C10 3.54 -2.09 0.71; H11 4.08 -3.03 0.95; C12 2.03 -2.24 0.98; H13 1.89 -3.14 1.61; Ti(s) -0.03 1.16 -1.09; Si(s) -1.71 -0.92 -0.26; Si(s) -0.20 3.61 0.03; Si(s) 2.48 1.19 0.06; Si(s) 5.35 -0.33 0.17; Ti(s) 2.59 -1.30 -1.14; Si(s) 0.87 -3.14 -0.46"}}, "doubts": ["Some of these results are doubtful; see the notes after them."], "notes_on_the_results": {"doubts": ["On a rigid slab the saddle has no imaginary mode, so its lowest one is left out of the rates.", "The top moves an atom of the slab by 0.86 Å, so it doesn't simply lie on the face as that was cut."]}, "run_times": ["a search for a fragment's poses with the learned potential PET-MAD (103 atoms): 698 s on 16 vCPUs (AMD EPYC).", "a search for a step's saddles with the learned potential PET-MAD (103 atoms): 1,005 s on 16 vCPUs (AMD EPYC).", "rev-vdW-DF2 search for a saddle and its ends in our DFT code, with the learned potential PET-MAD choosing the steps (103 atoms): 1,265 s on 16 vCPUs (Intel Xeon).", "rev-vdW-DF2 relaxation of a slab in our DFT code (90 atoms): 52 s on 16 vCPUs (Intel Xeon).", "rev-vdW-DF2 single point on a slab in our DFT code, with a search for lower electronic states, 3 runs (90 to 103 atoms): 31 to 925 s each on 16 vCPUs (AMD EPYC, Intel Xeon).", "r²SCAN+rVV10 single point on a slab in our DFT code, with a search for lower electronic states, 2 runs (90 to 103 atoms): 119 to 203 s each on 16 vCPUs (AMD EPYC, Intel Xeon).", "optB88-vdW single point on a slab in our DFT code, with a search for lower electronic states, 2 runs (90 to 103 atoms): 33 to 61 s each on 16 vCPUs (AMD EPYC).", "RPBE single point on a slab in our DFT code, with a search for lower electronic states, 2 runs (90 to 103 atoms): 44 to 50 s each on 16 vCPUs (AMD EPYC).", "searches for saddles and their ends with a learned potential, and not DFT (103 atoms): 21 s on one shared H100.", "rev-vdW-DF2 force constants of an adsorbate by finite differences in our DFT code, 3 runs (103 atoms): 502 to 1,146 s each on 16 vCPUs (AMD EPYC, Intel Xeon)."]}